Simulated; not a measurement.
{"formula": "Sc3MnC4", "space_group": "Immm", "property": "electric field gradients and quadrupole couplings", "method": {"name": "r²SCAN", "program": "dft", "known_error": "In our tests on 74 crystals, none a known magnet or with a U, 83 quadrupole couplings lay typically 10% from the measured ones, but small ones can be far off, and in four salts with nearly degenerate d orbitals Fe's Mössbauer splittings were mostly 1.6 to 3 times too large."}, "notes": ["The gradients are for atoms at rest. Vzz is the tensor's principal value of largest size. A coupling is the size of eQVzz/h, for the isotope's tabulated quadrupole moment Q (Stone, IAEA, INDC(NDS)-0833, 2021). A site's number counts its element's sites in the structure's order.", "The remaining notes are on the crystal's structure and ground state.", "r²SCAN can give a metal moments that are too large, or that the real one lacks, and can choose the wrong order."], "caution": "Some of these results are doubtful; see the notes after them.", "structure": {"cell": {"a": 3.437, "b": 4.413, "c": 12.042}, "sites": [["Sc", "2a", 0, 0, 0], ["Sc", "4j", 0.5, 0, 0.3096], ["Mn", "2c", 0.5, 0.5, 0], ["C", "8l", 0, 0.3346, 0.3749]], "relaxed_in": "r²SCAN", "starting_structure": "a calculated one, made by putting other elements into a structure from the Materials Project or the Crystallography Open Database and relaxing it with the learned potential PET-OMat"}, "values": {"sites": {"Sc1": {"Vzz_1e21_V_per_m2": -3.13, "asymmetry": 0.83, "Vzz_axis": "along b", "isotope": "45Sc", "quadrupole_coupling_size_MHz": 16.7, "highest_NQR_line_MHz": 3.3}, "Sc2": {"Vzz_1e21_V_per_m2": 2.06, "asymmetry": 0.99, "isotope": "45Sc", "quadrupole_coupling_size_MHz": 11.0, "highest_NQR_line_MHz": 2.1}, "Mn": {"Vzz_1e21_V_per_m2": -1.7, "asymmetry": 0.17, "isotope": "55Mn", "quadrupole_coupling_size_MHz": 13.6, "highest_NQR_line_MHz": 4.05}, "C": {"Vzz_1e21_V_per_m2": 1.37, "asymmetry": 0.45}}}, "ground_state": {"method": "r²SCAN", "program": "dft", "energy_above_hull_meV_per_atom": 0, "magnetic_order": "antiferromagnetic"}, "notes_on_the_results": {"notes": ["At Mn and C, a coarser mesh of k-points may change the gradient by up to a quarter, or by 0.04 × 10²¹ V/m² where it is small.", "The gradients are those of the magnetic state, whose order, uneven filling of the orbitals or slight distortion can give a site a gradient or an asymmetry that the structure's symmetry forbids. Where it makes a site's atoms differ, the largest is given. Vzz runs from +1.33 to +1.37 at C. An NQR line leaves out the hyperfine field of that order, which would split it.", "Where the asymmetry is near 1, Vzz's sign and axis say little."]}, "run_times": {"this_property": ["r²SCAN single point with electric field gradients, 2 runs (16 atoms, spin-polarised): 55 s (480 k-points) and 1.7 min (1,152 k-points) on 16 vCPUs (AMD EPYC)."]}}